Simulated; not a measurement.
{"formula": "CaLaRh4In2", "space_group": "P-6m2", "property": "Bader charges", "method": {"name": "r²SCAN, with Bader's analysis of the density", "program": "our DFT code", "known_error": "In our tests on over 100 crystals, our DFT code's and VASP's mean charges of an element differed by 0.01 e in the median, and by about 0.3 e at most, in perchlorates, where our DFT code's match a calculation with all the electrons."}, "notes": ["A Bader charge is not an oxidation state: in a salt it's usually smaller, and in an alloy it also counts how the atoms share the space.", "Our own script averages the atoms' charges, and gives any maximum of the density on a bond between two like atoms of a non-metal or metalloid to those atoms.", "Electrons between the atoms, as in an electride, count as an atom's unless the density has a maximum there."], "structure": {"cell": {"a": 4.548, "c": 9.142}, "sites": [["Ca", "1a", 0, 0, 0], ["La", "1d", "1/3", "2/3", 0.5], ["Rh", "2g", 0, 0, 0.3309], ["Rh", "2h", "1/3", "2/3", 0.1887], ["In", "2i", "2/3", "1/3", 0.2399]], "relaxed_in": "r²SCAN", "starting_structure": "a calculated one from the Open Quantum Materials Database"}, "values": {"mean_charges_e": {"Ca": 1.39, "La": 1.41, "Rh": -0.84, "In": 0.29}, "mean_basin_volumes_Å3": {"Ca": 13.7, "La": 20.7, "Rh": 21.9, "In": 20.9}}, "ground_state": {"method": "r²SCAN", "program": "our DFT code", "energy_above_hull_meV_per_atom": 108, "magnetic_order": "none"}, "run_times": {"this_property": ["Our DFT code, r²SCAN single point with Bader charges (8 atoms, 726 k-points): 53 s on 4 vCPUs (Intel Xeon)."]}}